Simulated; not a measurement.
{"what": "the Sn 3d and O 1s XPS lines at a defect", "defect": "Sn in place of In", "passivant": "H", "place": "3.1 Å into the amorphous In₃GaZn₂O₈ from interface 1, amorphous In₃GaZn₂O₈ under amorphous HfO₂", "stack": "amorphous HfO₂ on amorphous In₃GaZn₂O₈", "model": "The clean cell has 260 atoms and is 11.0 × 11.0 Å in the plane. It repeats 14 Å of amorphous In₃GaZn₂O₈ and 12 Å of amorphous HfO₂, with no vacuum. The periodic stack has 14 Å of amorphous In₃GaZn₂O₈ and 12 Å of amorphous HfO₂, with two abrupt interfaces and no hydrogen. Both glasses were melted and quenched together, with walls to keep their cations from mixing, on the learned potential NEP89, and then annealed on the learned potential PET-MAD, while a restraint kept the layers from polarising along the normal. This one was chosen from 8 that r²SCAN relaxed, by their energies, gaps, built-in fields and odd coordinations. It was quenched as InGaZnO₄, and In then replaced half of the Ga, evenly in depth and on the sites with more neighbours. r²SCAN aged it by keeping whichever of 812 local disturbances lowered it, and relaxed its atoms and its period at a fixed area. The glass rearranged on that replacement, with atoms moving by up to 2.3 Å, so a site may have other neighbours than in the InGaZnO₄ stack. The disorder of so small a cell leaves a built-in field of about 0.4 V/nm in the amorphous In₃GaZn₂O₈, in r²SCAN. It is one model of many possible local structures.", "method": "XPS binding energies by ΔSCF in VASP 6.6.1, with plane waves to 420 eV and PAW potentials, in the screened hybrid HSE06, the meta-GGA r²SCAN and the GGA PBEsol, each self-consistent. A binding energy is the total energy with one core electron taken from one atom, less the ground state's, with the atoms held. The valence electrons relax about the hole. The hole is spherical and has no spin, and the other core electrons are frozen, so there are no multiplets, spin–orbit splittings, satellites or widths. The structures were relaxed beforehand in our DFT code's HSE06. The runs have the one k-point (¼, ¼, ¼). The electron leaves the cell, and the hole's periodic images are removed by this study's own solution of Komsa and Pasquarello's model, with the layers' calculated optical permittivities. That leaves a lone hole at its nearest interface, with the thick layer on each side going on for ever, and with any layer of under 8.5 Å between them as it is. No layer has free carriers. The defect has the lowest form that a search found near its site, from starts that were built by rule or proposed by learned potentials. It's named as it was built, and its bonds show what it became. Only a few of the added and near atoms have a hole. Most near ones were picked for a bond to an added atom or for the largest change of their potential in our DFT code, so they aren't typical. Each charge has the spin that a search for lower electronic states found in our DFT code, and keeps it with the hole. Of the charges that stayed at the defect, those given are up to three that HSE06 has lowest as the Fermi level crosses the upper half of the gap of amorphous In₃GaZn₂O₈, with the one at its top, and the neutral one of a bare O vacancy. None under −4 was tried, and those over +4 only for some impurities and added protons. The defect's own images are removed by that model too, with static permittivities, and its cell is lined up with the clean stack at the far atoms. The PAW files are Ga_d, H, Hf_sv_GW, In_d, O, Sn_d and Zn. VASP's warning from BRMIX comes once, as a charged cell's run starts from neutral atoms' densities, and is harmless there. Where mixing didn't settle, a run went on by direct minimisation, and any error from FEXCP is that first try's.", "known_errors": "Against measurements, this study's HSE06 values (r²SCAN's at metals) were off on average by 0.32 eV (28.4%) in 55 shifts of atoms at interfaces or defects (with the right sign in 50 of the 51 of 0.3 eV or more), 0.33 eV (12.1%) in 16 shifts between layers (with the right sign in 16 of the 16 of 0.3 eV or more) and 0.42 eV (42% of a typical shift of 1 eV) in 38 lines counted from another element's or from a metal's Fermi level. Our marks are 25% with nine right signs in ten for each of the first two groups, and 0.5 eV for the third. By those, the first misses. Without GeO₂'s values, whose miss led us to change Ge's PAW file, the first group was 0.29 eV (26.6%) off, and the first misses. 49 more measured values have no calculated one. A measured peak's assignment to a bonding is itself often inferred, and some were measured on another shell, as Ga's and Ge's 3d. Of the shifts in the first two groups, O's 12 were 0.50 eV (32.1%) off. As a test of the frozen core, HSE06's shifts between gas molecules were set against all-electron ΔSCF in PySCF: Sn 3d was, in one shift, 0.13 eV (4%) too large; O 1s was, on average over 15 shifts, 0.02 eV (1%) off. In r²SCAN, a cell of twice the area moved six shifts in three clean stacks by up to 0.04 eV (4% of a shift of 1 eV), and a 4 × 4 mesh of k-points by up to 0.01. A shift between two layers includes this model's interface dipole. Its error can only be judged from the band offsets, which have the functional's own error too. Over this study's defects the size checks average 0.02, 0.03 and 0.07 eV at charges 0, ±1 and ±2 (about 9, 3 and 6% of the initial-state changes), though far-reaching forms have none. At ±3 and ±4, where few have one, the correction for the defect's images averages 0.4 eV (25%). No higher charge has one, so those are the least sure. ", "conventions": "A shift is positive where the binding energy is higher, and counts from a layer's mean line in the clean stack: O 1s from that of the amorphous In₃GaZn₂O₈ and O 1s from that of the amorphous HfO₂. A mean line is that of the layer's regular inner atoms, with their mean initial state and the mean screening of up to three of them. A shift's initial-state part is that of the core's Kohn–Sham level in the ground state, and its final-state part is the rest, which comes from how the hole is screened. Where both layers have an element, each atom's shift counts from the layer in which it lies. No shift between the two layers is given, since this model's interface dipole is probably far from a real stack's. Each binding energy is calculated as a difference from the same line in a gas, and put on an absolute scale by the measured Sn 3d₅/₂ at 492.74 eV in SnH₄ (as given in Avanzino and Jolly, Lawrence Berkeley Laboratory report LBL-3932, 1975, on an old scale that is probably about 0.2 eV low) and O 1s at 539.9 eV in H₂O (as given in Huang, J. Chem. Theory Comput., 20, 7990, 2024). A shift uses no measured value. The valence edge of amorphous In₃GaZn₂O₈ is its bulk's, at the layer's middle in the clean stack, in each functional's own bands, and a crystal's includes spin–orbit coupling. Its distance from this cell's last filled level is our DFT code's, with r²SCAN's for PBEsol. A measurement from the Fermi level is higher by that level's height over the edge. An IAO charge is an atom's charge in our DFT code's intrinsic atomic orbitals, in HSE06, without the hole. Atoms keep their numbers in the clean stack. A depth counts from the plane that divides two layers, which an interface's own atoms can lie on either side of. Interface 1 is amorphous In₃GaZn₂O₈ under amorphous HfO₂. Interface 2 is amorphous In₃GaZn₂O₈ over amorphous HfO₂. Added atoms follow the last. A change is an atom's binding energy with the defect, less its own in the clean stack. Places in Å count from the defect's centre, with z across the layers.", "mean_lines_of_the_clean_stack": [{"line": "O 1s", "layer": "amorphous In₃GaZn₂O₈", "inner_atoms": 45, "of_which_a_hole_counts_in_the_mean": 3, "shift_eV": "the zero", "O 1s binding energy from the valence edge of amorphous In₃GaZn₂O₈, eV": {"HSE06": 527.84, "r²SCAN": 528.68, "PBEsol": 529.04}, "standard_deviation_of_their_initial_state_shifts_in_PBEsol_eV": 0.3, "slope_of_the_layer's_initial_state_shifts_along_z_in_PBEsol_eV_per_nm": -0.44, "part of the line that is screening by the other layers, in the continuum model, eV": 0.0}, {"line": "O 1s", "layer": "amorphous HfO₂", "inner_atoms": 43, "of_which_a_hole_counts_in_the_mean": 3, "shift_eV": "the zero", "standard_deviation_of_their_initial_state_shifts_in_PBEsol_eV": 0.28, "slope_of_the_layer's_initial_state_shifts_along_z_in_PBEsol_eV_per_nm": 0.06, "part of the line that is screening by the other layers, in the continuum model, eV": 0.0}], "the_same_atoms_in_the_clean_stack": [{"atom": "O260", "place": "6.0 Å into the amorphous In₃GaZn₂O₈ from interface 1", "bonds_angstrom": {"Ga16": 1.846, "Zn42": 2.065, "In9": 2.117}, "bond_angles_degrees": [105, 116, 131], "iao_charge": -0.95, "O 1s shift, eV": {"HSE06": -0.18, "r²SCAN": -0.16, "PBEsol": -0.18}, "parts_of_PBEsol's_shift_eV": {"initial_state": -0.08, "final_state": -0.1}}, {"atom": "O105", "place": "4.5 Å into the amorphous In₃GaZn₂O₈ from interface 1", "bonds_angstrom": {"Zn47": 2.02, "In5": 2.123, "In26": 2.179, "In3": 2.196}, "iao_charge": -0.94, "O 1s shift, eV": {"HSE06": -0.11, "r²SCAN": -0.1, "PBEsol": -0.11}, "parts_of_PBEsol's_shift_eV": {"initial_state": 0.05, "final_state": -0.16}}], "with_the_defect": [{"charge": "+2", "net_spin_moment_mu_B": 0, "Fermi levels at which our DFT code's HSE06 has it lowest of the charges that stayed at the defect, in eV over the valence edge of amorphous In₃GaZn₂O₈ where that layer comes nearest, in a gap of 2.26 eV": [0.0, 2.26], "place": "4.4 Å into the amorphous In₃GaZn₂O₈ from interface 1", "new_bonds_angstrom": {"Zn49–O99": 2.25, "O105–Sn261": 2.06, "O191–Sn261": 2.13, "O195–Sn261": 2.13, "O218–Sn261": 2.13, "O249–Sn261": 2.08, "O250–Sn261": 1.99, "O260–H262": 0.98}, "broken_bonds_angstrom": {"Ga20–O218": 2.69, "Zn42–O260": 2.51}, "atoms_with_a_hole": [{"atom": "Sn261", "which": "added", "place": "3.1 Å into the amorphous In₃GaZn₂O₈ from interface 1", "bonds_angstrom": {"O250": 1.986, "O105": 2.059, "O249": 2.084, "O195": 2.127, "O191": 2.127, "O218": 2.128}, "iao_charge": 1.7, "Sn 3d₅/₂ binding energy from the valence edge of amorphous In₃GaZn₂O₈, eV": {"HSE06": 485.07, "r²SCAN": 485.65, "PBEsol": 485.75}}, {"atom": "O260", "which": "bonded to the added H", "place": "6.1 Å into the amorphous In₃GaZn₂O₈ from interface 1", "bonds_angstrom": {"H262": 0.976, "Ga16": 1.934, "In9": 2.24}, "bond_angles_degrees": [108, 108, 118], "iao_charge": -0.79, "O 1s shift, eV": {"HSE06": 2.49, "r²SCAN": 2.44, "PBEsol": 2.15}, "parts_of_PBEsol's_shift_eV": {"initial_state": 1.56, "final_state": 0.59}, "change_eV": {"HSE06": 2.67, "r²SCAN": 2.59, "PBEsol": 2.33}, "parts_of_PBEsol's_change_eV": {"initial_state": 1.65, "final_state": 0.68}}, {"atom": "O105", "which": "bonded to the added Sn", "place": "4.5 Å into the amorphous In₃GaZn₂O₈ from interface 1", "bonds_angstrom": {"Sn261": 2.059, "Zn47": 2.224, "In26": 2.251, "In3": 2.404}, "iao_charge": -0.93, "O 1s shift, eV": {"HSE06": 0.61, "r²SCAN": 0.57, "PBEsol": 0.48}, "parts_of_PBEsol's_shift_eV": {"initial_state": 0.77, "final_state": -0.29}, "change_eV": {"HSE06": 0.72, "r²SCAN": 0.67, "PBEsol": 0.59}, "parts_of_PBEsol's_change_eV": {"initial_state": 0.72, "final_state": -0.13}}], "near_atoms_angstrom": {"Sn261": [-0.12, -0.25, 1.37], "H262": [0.12, 0.25, -1.37], "O105": [1.28, -0.71, -0.06], "O260": [-0.67, 0.71, -1.7], "O249": [-1.09, -1.84, 0.44], "O218": [-2.0, 0.53, 0.75], "O250": [-0.09, 1.69, 1.8], "Zn42": [-2.4, -0.83, -0.74], "In9": [-1.14, 2.4, -0.31], "O191": [1.53, -0.66, 2.65], "O121": [1.17, 2.96, -0.25], "Zn47": [2.64, -1.35, -1.71], "O195": [-1.16, -0.82, 3.14], "Ga16": [-0.4, 1.13, -3.57], "In15": [-2.47, 0.9, 2.9], "In2": [-1.78, -2.72, 2.3], "O123": [0.05, -0.5, -4.23], "Ga11": [1.14, -2.32, 3.46], "O122": [0.93, 2.39, -3.62]}, "PBEsol's initial-state changes of the near atoms' lines, with no hole, eV": {"O105 1s": 0.72, "O260 1s": 1.65, "O249 1s": 0.54, "O218 1s": 0.82, "O250 1s": 0.22, "Zn42 2p": 0.87, "In9 3d": 0.58, "O191 1s": 0.63, "O121 1s": 0.46, "Zn47 2p": 0.49, "O195 1s": 0.61, "Ga16 2p": 0.62, "In15 3d": 0.62, "In2 3d": 0.31, "O123 1s": 0.38, "Ga11 2p": 0.32, "O122 1s": 0.37}}], "agreement_of_the_functionals_on_the_changes": {"margin": 0.1, "all methods": {"on_each_atom's_sign": {"agree": 2, "disagree": 0}, "on_each_pair's_order": {"agree": 1, "disagree": 0}}, "r²SCAN against HSE06": {"on_each_atom's_sign": {"agree": 2, "disagree": 0}, "on_each_pair's_order": {"agree": 1, "disagree": 0}, "mean_difference": -0.065, "mean_absolute_difference_as_percent_of_the_mean_size": 3.8, "mean_absolute_difference_in_changes_between_atoms_as_percent_of_their_mean_size": 1.5}, "PBEsol against HSE06": {"on_each_atom's_sign": {"agree": 2, "disagree": 0}, "on_each_pair's_order": {"agree": 1, "disagree": 0}, "mean_difference": -0.235, "mean_absolute_difference_as_percent_of_the_mean_size": 13.9, "mean_absolute_difference_in_changes_between_atoms_as_percent_of_their_mean_size": 10.8}}, "median minutes for one hole on 32 CPUs, with each functional starting from the last one's orbitals": {"PBEsol": 11.8, "r²SCAN": 8.4, "HSE06": 115.8}, "run_times": ["single points of the ground state in VASP, in PBEsol, then r²SCAN, then HSE06, 2 runs (260 to 261 atoms): 9,295 to 10,301 s each on 32 vCPUs (AMD EPYC, Intel Xeon).", "single points with a core hole in VASP, in PBEsol, then r²SCAN, then HSE06, 11 runs (260 to 261 atoms): 4,850 to 14,204 s each on 32 vCPUs (AMD EPYC, Intel Xeon)."]}